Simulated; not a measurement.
{"formula": "BaGe3", "space_group": "P6_3/mmc", "property": "electric field gradients and quadrupole couplings", "method": {"name": "r²SCAN", "program": "dft", "known_error": "In our tests on 74 crystals, 83 quadrupole couplings of various elements lay typically 10% from the measured ones, and within 25% four times in five, though small ones can be far off."}, "notes": ["The gradients are for atoms at rest. Vzz is the tensor's principal value of largest size. A coupling is the size of eQVzz/h, for the isotope's tabulated quadrupole moment Q (Stone, IAEA, INDC(NDS)-0833, 2021)."], "caution": "Some of these results are doubtful; see the notes after them.", "values": {"sites": {"Ba": {"Vzz_1e21_V_per_m2": 2.57, "asymmetry": 0.0, "Vzz_axis": "along c", "isotope": "137Ba", "quadrupole_coupling_size_MHz": 14.7, "highest_NQR_line_MHz": 7.33}, "Ge": {"Vzz_1e21_V_per_m2": 8.26, "asymmetry": 0.6, "isotope": "73Ge", "quadrupole_coupling_size_MHz": 39.1, "highest_NQR_line_MHz": 6.33}}}, "structure": {"cell": {"a": 6.851, "c": 5.129}, "sites": [["Ba", "2c", "1/3", "2/3", 0.25], ["Ge", "6h", 0.8746, 0.7492, 0.25]], "relaxed_in": "r²SCAN", "starting_structure": "a calculated one from the Materials Project"}, "ground_state": {"method": "r²SCAN", "program": "dft", "energy_above_hull_meV_per_atom": 83, "magnetic_order": "none"}, "notes_on_the_results": {"notes": ["At Ge, a coarser mesh of k-points may change the gradient by up to a quarter, or by 0.04 × 10²¹ V/m² where it is small.", "The remaining notes are on the crystal's structure and ground state.", "Learned potentials relaxed some other structures of this formula and put them higher, and DFT didn't calculate them, so one may still be lower."]}, "run_times": {"this_property": ["r²SCAN single point with electric field gradients (8 atoms, 2,304 k-points): 6 s on 16 vCPUs (AMD EPYC).", "r²SCAN single point with electric field gradients (8 atoms, 1,300 k-points): 11 s on 4 vCPUs (AMD EPYC).", "Together these used 2.3 vCPU-minutes."]}}